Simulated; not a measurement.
{"formula": "La2PtZn", "space_group": "P2_1/m", "property": "orbital make-up of the electronic states", "method": {"name": "r²SCAN, with Löwdin's projections of the states", "program": "our DFT code", "known_error": "In our tests on 61 crystals, our DFT code and VASP agreed within 0.05 eV on a centre and 1 point on a share nine times in ten, but another choice of orbitals often changes a share by 10 to 60% of itself, and typically moves a centre by 0.1 eV, or by 0.3 for an early metal's d and 0.7 for a metal's p."}, "notes": ["Our DFT code projects the states on free atoms' orbitals, made orthogonal by Löwdin's method, and our own script averages over energy, so counts and shares are approximate.", "A shell's centre is the mean energy of the middle 80% of its filled states, over all its element's atoms, and its marks are the means around their 10% and 90% points. Its count includes its share of the bonds, so a formally empty shell has one too.", "In our tests against measurement (in arXiv:1505.05245 and arXiv:2007.11150), r²SCAN put the d states of Zn and Cd 1.6 to 3.2 eV too high.", "Energies are from the Fermi level, and states are counted down to −12 eV, or −17 for La 5d and Zn 3d. A shell may have gaps between its marks, so its centre is a mean and needn't be a level. Weight in a distant band can pull a mark far out, and the centre too.", "Densities of states are of both spins, and are converged to about 5%, except beside narrow peaks and in dips. Those at the Fermi level are averaged over about 0.1 eV, so beside a steep edge they take in its tail.", "The rest of the states lies in shells that aren't named, such as most elements' outer s, or in no orbital, as between the atoms. Most metals' empty p shells aren't projected on, so their neighbours' counts and shares take in part of that weight.", "The d shell of La is wide enough to take in part of the neighbours' states, so its weight in the filled states and at the Fermi level can be too high.", "The f shell of La is empty in the free atom, so its count is mixed in from other states, and its weight in the filled states and at the Fermi level depends much on the projection.", "These states are calculated without spin–orbit coupling, which would split Pt 5d."], "caution": "The crystal's structure or ground state is in some doubt; see the notes after the results.", "values": {"filled_shells": {"La 5d": {"electrons_per_atom": 2.3, "centre_eV": -1.95, "lower_mark_eV": -4.6, "upper_mark_eV": -0.2}, "La 4f": {"electrons_per_atom": 0.2, "centre_eV": -1.84, "lower_mark_eV": -4.1, "upper_mark_eV": -0.2}, "Pt 5d": {"electrons_per_atom": 8.9, "centre_eV": -3.43, "lower_mark_eV": -4.0, "upper_mark_eV": -2.8}, "Zn 3d": {"electrons_per_atom": 9.9, "centre_eV": -7.42, "lower_mark_eV": -7.5, "upper_mark_eV": -7.4}}, "states_at_the_fermi_level_per_eV_per_atom": 0.69, "mean_states_per_eV_per_atom_in_ranges_from_the_fermi_level": {"−1.5 to 0 eV": 0.63, "−0.3 to 0 eV": 0.83, "0 to 0.3 eV": 0.74, "0 to 1.5 eV": 1.12}, "shares_at_the_fermi_level_percent": {"La 5d": 64, "La 4f": 7, "Pt 5d": 4, "the rest": 24}, "states_at_the_fermi_level_per_eV_per_atom_of_its_element": {"La 5d": 0.89, "La 4f": 0.098, "Pt 5d": 0.11, "Zn 3d": 0.008}}, "structure": {"cell": {"a": 6.134, "b": 4.606, "c": 7.98, "beta": 110.67}, "sites": [["La", "2e", 0.2221, 0.25, 0.4383], ["La", "2e", 0.2353, 0.25, 0.9211], ["Pt", "2e", 0.6339, 0.25, 0.2862], ["Zn", "2e", 0.6597, 0.25, 0.788]], "relaxed_in": "r²SCAN", "starting_structure": "a calculated one from the Alexandria database"}, "ground_state": {"method": "r²SCAN", "program": "our DFT code", "energy_above_hull_meV_per_atom": 24, "magnetic_order": "none"}, "notes_on_the_results": {"notes": ["Within 1.5 eV of the Fermi level the density of states, per eV and atom and averaged over about 0.1 eV, is highest (1.52) at +1.20 eV. Within 1.5 eV of the Fermi level it is lowest (0.19) at the lower end of that range.", "The remaining notes are on the crystal's structure and ground state.", "Learned potentials relaxed some other structures of this formula and put them higher, and DFT didn't calculate them, so one may still be lower."]}, "run_times": {"this_property": ["Our DFT code, r²SCAN single point with density of states (8 atoms, 240 k-points, 1,512-point k-mesh for the density of states): 38 s on 16 vCPUs (AMD EPYC)."]}}